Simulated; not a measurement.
{"formula": "Ti6O11", "space_group": "P-1", "property": "a calculation that gave no result", "of": {"calculation": "the electrons' response", "settings": {"functional": "hse06"}}, "method": {"name": "the electrons' response in HSE06, for the crystal as relaxed in r²SCAN+U (U = 1.4 eV on Ti)", "program": "dft"}, "notes": ["The remaining notes are on the crystal's structure and ground state.", "r²SCAN+U can choose the wrong magnetic order, or give one to a crystal that really has none.", "A U can give moments to a compound with one d electron that really has none, as it does the metal SrVO₃, and VO₂, whose ions really pair."], "caution": "The crystal's structure or ground state is in some doubt; see the notes after the results.", "structure": {"cell": {"a": 5.601, "b": 7.152, "c": 9.72, "alpha": 89.73, "beta": 79.42, "gamma": 71.28}, "sites": [["Ti", "2i", 0.1783, 0.3033, 0.0685], ["Ti", "2i", 0.1863, 0.8009, 0.0638], ["Ti", "2i", 0.2269, 0.366, 0.4175], ["Ti", "2i", 0.2213, 0.8651, 0.4183], ["Ti", "2i", 0.3094, 0.4318, 0.7593], ["Ti", "2i", 0.3163, 0.9357, 0.7552], ["O", "2i", 0.0038, 0.6035, 0.1074], ["O", "2i", 0.052, 0.9269, 0.2433], ["O", "2i", 0.1022, 0.1465, 0.4729], ["O", "2i", 0.1218, 0.484, 0.6128], ["O", "2i", 0.1907, 0.6999, 0.856], ["O", "2i", 0.2156, 0.0331, 0.9645], ["O", "2i", 0.3486, 0.2356, 0.2197], ["O", "2i", 0.369, 0.5773, 0.3467], ["O", "2i", 0.4014, 0.8032, 0.5775], ["O", "2i", 0.4337, 0.1445, 0.7043], ["O", "2i", 0.4814, 0.328, 0.9302]], "relaxed_in": "r²SCAN+U (U = 1.4 eV on Ti)", "starting_structure": "a measured one from the Crystallography Open Database"}, "ground_state": {"method": "r²SCAN+U", "program": "dft", "energy_above_hull_meV_per_atom": 4, "magnetic_order": "antiferromagnetic", "kind_of_order_is_decided_in_this_method": false}, "notes_on_the_results": {"notes": ["It was stopped before it finished.", "The remaining notes are on the crystal's structure and ground state.", "The magnetic order is undecided, since the lowest states are too close to rank with confidence."]}, "run_times": {"this_calculation": ["HSE06 single point (68 atoms, 12 k-points, spin-polarised): 96 min on 16 vCPUs (AMD EPYC).", "HSE06 DFPT permittivity and Born charges with their ground state, unfinished (68 atoms, 12 k-points, spin-polarised): 19 h on 32 vCPUs (AMD EPYC).", "Together these used 647 vCPU-hours."]}}